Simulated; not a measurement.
{"formula": "K3LaO3", "space_group": "Imma", "property": "band gap", "method": {"name": "HSE06, without phonons or spin–orbit coupling, but for the values that name the coupling", "program": "dft", "known_error": "In our tests on 150 semiconductors to which it gave 1 to 4 eV, HSE06 missed the measured gap by 0.3 eV on average, and was up to about 1 eV too narrow in ionic ones."}, "notes": ["Coordinates of k are in the reciprocal axes of the conventional cell."], "values": {"band_gap_eV": 2.48, "gap_type": "direct", "valence_top_at": "Γ", "conduction_bottom_at": "Γ", "least_direct_gap_eV": 2.48, "band_gap_with_spin_orbit_eV": 2.44}, "structure": {"cell": {"a": 7.274, "b": 7.638, "c": 11.142}, "sites": [["K", "4e", 0, 0.25, 0.2219], ["K", "8f", 0.2411, 0, 0], ["La", "4e", 0, 0.25, 0.7816], ["O", "4e", 0, 0.25, 0.9822], ["O", "8g", 0.25, 0.5421, 0.25]], "relaxed_in": "r²SCAN", "starting_structure": "a calculated one from the Alexandria database"}, "ground_state": {"method": "r²SCAN", "program": "dft", "energy_above_hull_meV_per_atom": 48, "band_gap_eV": 1.57, "magnetic_order": "none"}, "notes_on_the_results": {"notes": ["The valence bands are as high at the zone-boundary point k = (0, 0, 1), to within 0.01 eV.", "The gap with spin–orbit coupling is HSE06's, less the 0.04 eV that the coupling takes from the gap in r²SCAN on this structure."]}, "run_times": {"this_property": ["HSE06 single point with band energies (14 atoms, 32 k-points, bands at 4 k-points): 21 s on 16 vCPUs (Intel Xeon).", "r²SCAN+SOC single point with band energies (14 atoms, 32 k-points, with a search for the band edges over many further k-points): 18 s on 16 vCPUs (Intel Xeon).", "Together these used 10 vCPU-minutes.", "Of these, the runs added for a study of the band edges with spin–orbit coupling (methods run: r²SCAN+SOC) used 4.8 vCPU-minutes.", "A calculation may also rest on runs that weren't added for it."]}}